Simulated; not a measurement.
{"formula": "C16H13BrN2O4S", "space_group": "P-1", "property": "band gap", "method": {"name": "HSE06, without phonons or spin–orbit coupling, but for the values that name the coupling", "program": "dft", "known_error": ""}, "notes": ["Coordinates of k are in the reciprocal axes of the conventional cell."], "values": {"band_gap_eV": 2.88, "gap_type": "indirect", "valence_top_at": "zone-boundary point k = (0, 0.5, 0.5)", "conduction_bottom_at": "zone-boundary point k = (0.5, 0, 0.5)", "least_direct_gap_eV": 2.93, "least_direct_gap_at": "zone-boundary point k = (0, 0.5, 0.5)", "band_gap_with_spin_orbit_eV": 2.88}, "structure": {"cell": {"a": 7.596, "b": 9.207, "c": 11.808, "alpha": 70.37, "beta": 79.91, "gamma": 78.73}, "sites": [["C", "2i", 0.0157, 0.4208, 0.229], ["C", "2i", 0.1024, 0.5969, 0.5647], ["C", "2i", 0.1024, 0.306, 0.1632], ["C", "2i", 0.1146, 0.559, 0.1988], ["C", "2i", 0.2064, 0.046, 0.9047], ["C", "2i", 0.2143, 0.0417, 0.7879], ["C", "2i", 0.2129, 0.0167, 0.5452], ["C", "2i", 0.2459, 0.4758, 0.6167], ["C", "2i", 0.2889, 0.4586, 0.7358], ["C", "2i", 0.2929, 0.9196, 0.9889], ["C", "2i", 0.3065, 0.912, 0.7548], ["C", "2i", 0.3117, 0.9085, 0.6315], ["C", "2i", 0.3488, 0.3884, 0.5474], ["C", "2i", 0.3875, 0.7898, 0.9591], ["C", "2i", 0.3926, 0.7866, 0.8418], ["C", "2i", 0.4109, 0.8138, 0.4806], ["H", "2i", 0.0212, 0.2127, 0.1854], ["H", "2i", 0.0507, 0.6379, 0.2501], ["H", "2i", 0.1138, 0.3652, 0.0657], ["H", "2i", 0.1187, 0.6214, 0.102], ["H", "2i", 0.1158, 0.1174, 0.5514], ["H", "2i", 0.134, 0.1459, 0.9304], ["H", "2i", 0.1462, 0.1401, 0.7222], ["H", "2i", 0.2374, 0.2564, 0.1888], ["H", "2i", 0.2533, 0.5191, 0.2206], ["H", "2i", 0.3154, 0.4038, 0.458], ["H", "2i", 0.456, 0.6942, 0.0264], ["H", "2i", 0.462, 0.6852, 0.8168], ["H", "2i", 0.4774, 0.7308, 0.3316], ["O", "2i", 0.0088, 0.3367, 0.3567], ["O", "2i", 0.081, 0.6491, 0.458], ["O", "2i", 0.165, 0.5284, 0.8051], ["O", "2i", 0.4306, 0.3894, 0.7756], ["N", "2i", 0.423, 0.7922, 0.5937], ["N", "2i", 0.4893, 0.28, 0.5852], ["S", "2i", 0.2618, 0.9749, 0.4121], ["Br", "2i", 0.2746, 0.9284, 0.1486]], "relaxed_in": "r²SCAN+rVV10", "starting_structure": "a measured one from the Crystallography Open Database"}, "ground_state": {"method": "r²SCAN+rVV10", "program": "dft", "energy_above_hull_meV_per_atom": 254, "band_gap_eV": 2.22, "magnetic_order": "none"}, "notes_on_the_results": {"notes": ["Spin–orbit coupling doesn't change the gap in r²SCAN on this structure, and so is taken not to change HSE06's.", "The remaining notes are on the crystal's structure and ground state.", "Its volume ends 6% smaller than in the measured structure from which it began. The calculation leaves out thermal and zero-point expansion."]}, "run_times": {"this_property": ["HSE06 single point with band energies (74 atoms, 12 k-points, bands at 6 k-points): 74 s on 32 vCPUs (Intel Xeon).", "r²SCAN single point, 2 runs (74 atoms): 15 s (18 k-points) and 22 s (60 k-points) on 16 vCPUs.", "r²SCAN single point with band energies, 2 runs (74 atoms, 18 k-points): 43 s (bands at 38 k-points) and 86 s (bands at 95 k-points) on 16 vCPUs (Intel Xeon).", "r²SCAN+SOC single point with band energies (74 atoms, 18 k-points, with a search for the band edges over many further k-points): 40 s on 16 vCPUs (AMD EPYC).", "Together these used 94 vCPU-minutes.", "Of these, the runs added for a study of the band edges with spin–orbit coupling (methods run: r²SCAN, r²SCAN+SOC) used 55 vCPU-minutes.", "A calculation may also rest on runs that weren't added for it."]}}